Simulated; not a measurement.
{"formula": "BaEu2ZnO5", "space_group": "Pnma", "property": "relaxed structure and ground state", "method": {"name": "revPBE", "program": "dft", "in_general": "The crystal is relaxed with density functional theory in a plane-wave PAW code, using revPBE, a GGA functional, with spin. DFT starts from a learned potential's guess (PET-MAD or PET-OMat) where that lies near the starting structure, and from the starting structure too where the guess goes far. A few collinear magnetic orders are tried wherever a moment survives, and the relaxation keeps the starting symmetry unless such an order lowers it. All this is at 0 K, for perfectly ordered crystals, without zero-point energy, spin–orbit coupling, a Hubbard U or long-range dispersion forces.", "caveats": ["The ground state's runs didn't search the filling of the open d or f shell, so a state of lower energy, perhaps with a gap, may have been missed."]}, "notes": ["Eu's 4f electrons are in the valence. Functionals often place such levels poorly, and we haven't tested revPBE on them."], "caution": "Some of these results are doubtful; see the notes after them.", "structure": {"cell": {"a": 12.71, "b": 5.864, "c": 7.357}, "sites": [["Ba", "4c", 0.1012, 0.25, 0.0716], ["Eu", "4c", 0.2098, 0.25, 0.6123], ["Eu", "4c", 0.4267, 0.25, 0.8922], ["Zn", "4c", 0.3519, 0.25, 0.3034], ["O", "4c", 0.4039, 0.25, 0.5619], ["O", "8d", 0.066, 0.5047, 0.6651], ["O", "8d", 0.2251, 0.0038, 0.3493]], "relaxed_in": "revPBE", "starting_structure": "a measured one from the Crystallography Open Database", "before_relaxation": {"space_group": "Pnma", "cell": {"a": 12.536, "b": 5.791, "c": 7.179}, "sites": [["Ba", "4c", 0.0991, 0.25, 0.0762], ["Eu", "4c", 0.2075, 0.25, 0.6182], ["Eu", "4c", 0.4253, 0.25, 0.8977], ["Zn", "4c", 0.3503, 0.25, 0.3092], ["O", "4c", 0.4022, 0.25, 0.5833], ["O", "8d", 0.0632, 0.5052, 0.6662], ["O", "8d", 0.2216, 0.0025, 0.353]]}}, "values": {"volume_Å3_per_atom": 15.23, "density_g_per_cm3": 7.11, "formation_energy_eV_per_atom": -2.304, "band_gap_eV": 0.0, "magnetic_order": "ferromagnetic", "net_spin_moment_μB_per_formula_unit": 12.0, "largest_atomic_spin_moment_μB": 6.05}, "measured": ["Measured at an unlisted temperature: a = 12.536 Å, b = 5.791 Å and c = 7.179 Å (Kaduk et al., Journal of Research of the National Institute of Standards and Technology, 1999; COD 1521348). The relaxed volume is 5.2% larger. In the measured cell, the relaxed fractional coordinates put every atom within 0.16 Å of its measured place."], "notes_on_the_results": {"notes": ["Relaxed BaEu₂ZnO₅: space group Pnma, 36 atoms in the primitive cell, 15.23 Å³ per atom, 7.11 g/cm³", "Neighbours: Ba has 11 O at 2.69 to 3.37 Å and 1 Zn at 3.30 Å. Eu1 and Eu2 have 7 O at 2.35 to 2.49 Å and 1 Zn at 2.90 to 3.17 Å. Zn has 5 O (1 at 2.01, 2 at 2.05 and 2 at 2.19 Å) and 2 Eu at 2.90 and 3.17 Å [ZnO₅ square pyramid]. O1 has 1 Zn at 2.01 Å, 2 Eu at 2.45 and 2.49 Å and 3 Ba (1 at 2.69 and 2 at 2.93 Å). O2 and O3 have 1 Zn at 2.05 to 2.19 Å, 3 Eu at 2.35 to 2.47 Å and 2 Ba at 2.96 to 3.37 Å. The shortest Eu–Eu distance is 3.44 Å and Ba–Eu 3.65 Å.", "Formation energy: −2.304 eV per atom, from bcc Ba (space group Im-3m), bcc Eu (space group Im-3m, antiferromagnetic in revPBE), hcp Zn (space group P6_3/mmc) and O₂ molecules.", "A moment of about 6 μB marks Eu as trivalent, or nearly so. The real trivalent ion has no moment in its ground state, since its orbital moment, which is left out here, cancels its spin. Functionals also tend to put its one empty majority-spin 4f level too low, which can make a gap far too narrow.", "Magnetism: ferromagnetic, with a net moment of 12.00 μB per formula unit (μ₀M = 1.020 T). The pairs that O bridges at over 140° are Eu–O–Eu at 4.81 Å (164°). The moments within atomic spheres, whose radii are about 0.4 of each atom's shortest bond and so grow with it, are Eu1 6.05, Eu2 6.04, O1 −0.05, O2 −0.11, O3 −0.13 μB.", "This is the lowest state found from 16 collinear starts. On the structure relaxed from parallel spins, rougher runs with fewer k-points give the states these energies in meV per Eu, by the share of pairs that are opposed: parallel, 0; none of Eu1–Eu2 at 3.44 Å, none at 3.60 Å, half at 3.77 Å, half of Eu1–Eu1 at 4.81 Å and none of Eu1–Eu2 at 5.97 Å, +26; none of Eu1–Eu2 at 3.44 Å, all at 3.60 Å, none at 3.77 Å, none of Eu1–Eu1 at 4.81 Å and none of Eu1–Eu2 at 5.97 Å, +27; all of Eu1–Eu2 at 3.44 Å, none at 3.60 Å, none at 3.77 Å, all of Eu1–Eu1 at 4.81 Å and all of Eu1–Eu2 at 5.97 Å, +32. With each relaxed and with the full k-points, the best other state lies 25 meV per Eu higher. The list leaves out further states, from +28 up.", "Band gap (revPBE): none, so it is a metal. The density of states at the Fermi level, averaged over about 0.1 eV, is 1.24 per eV per atom. Its spin polarisation is 100%, in favour of the majority spin. It is a half-metal: the minority spin has a gap of 3.45 eV, with the Fermi level 0.60 eV above the gap's lower edge."], "on_the_method": {"caveats": ["A moment of about 6 μB marks Eu as trivalent, or nearly so. The real trivalent ion has no moment in its ground state, since its orbital moment, which is left out here, cancels its spin. Functionals also tend to put its one empty majority-spin 4f level too low, which can make a gap far too narrow."]}}, "run_times": {"this_calculation": ["The learned potential PET-OMat, first guess at the structure, which DFT may not use (36 atoms): 14 s on 4 vCPUs (AMD EPYC).", "revPBE single point (36 atoms, 16 k-points, spin-polarised): 45 s on 4 vCPUs (AMD EPYC).", "revPBE single point, 20 runs (spin-polarised): from 11 s (36 atoms, 36 k-points, light settings) to 99 s (72 atoms, 90 k-points) on 16 vCPUs, summing to 11 min.", "revPBE relaxation, 2 runs (spin-polarised, 7 steps): 63 s (36 atoms, 105 k-points) and 3.6 min (72 atoms, 90 k-points) on 16 vCPUs (AMD EPYC).", "revPBE single point with band energies, 2 runs (36 atoms, 168 k-points, spin-polarised): 59 s (bands at 4 k-points) and 84 s (bands at 110 k-points) on 16 vCPUs (AMD EPYC).", "Together these used 5.0 vCPU-hours."]}}